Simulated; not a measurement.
{"material": "amorphous Si₇₂Ca₂₈ oxide", "nominal_atomic_percent": {"Ca": 10.29, "O": 63.24, "Si": 26.47}, "how_its_cells_were_made": "The learned potential PET-MAD-S 1.6 cooled 6 melts of about 98 atoms (starting temperature 4000 to 4400 K) at 87 to 96 K/ps, with its pressure corrected to DFT's, to 45% of their starting temperature, and then to 300 K in a few ps. VASP, in r²SCAN+rVV10 without spin, then relaxed each glass's atoms and volume at 0 K. Springs kept the hot anions from pairing. So fast a quench leaves more disorder than a real glass has, and the composition may really crystallise or unmix.", "cell": "Number 1 of 6. One cell's values scatter about the glass's.", "atoms_in_the_cell": {"Ca": 10, "O": 62, "Si": 26}, "structure": {"method": "A learned potential's quench, last relaxed in r²SCAN+rVV10 by our DFT code.", "cubic_cell_side_angstrom": 10.96, "positions_angstrom": {"Ca": [[7.52, 10.48, 5.13], [4.06, 9.8, 4.51], [9.79, 5.78, 2.06], [9.57, 2.21, 2.33], [9.27, 6.92, 5.42], [5.5, 1.74, 5.84], [0.27, 9.03, 3.47], [6.61, 4.79, 4.45], [2.32, 6.73, 0.36], [10.44, 5.92, 9.35]], "O": [[1.96, 2.32, 4.16], [1.66, 5.42, 9.52], [1.17, 6.8, 2.42], [7.73, 10.32, 2.74], [7.53, 8.5, 0.89], [8.35, 4.06, 1.79], [8.52, 8.66, 9.33], [8.4, 2.8, 8.74], [5.31, 3.99, 6.09], [2.13, 6.4, 7.04], [5.8, 2.73, 8.28], [9.86, 9.47, 1.5], [2.13, 9.42, 0.4], [6.21, 10.87, 7.01], [6.95, 6.43, 5.84], [9.44, 1.12, 6.78], [0.37, 3.69, 2.22], [10.93, 2.36, 8.57], [2.38, 8.98, 6.32], [5.73, 10.75, 1.1], [0.4, 7.6, 10.64], [3.87, 10.23, 7.97], [10.23, 9.73, 7.38], [1.76, 8.77, 8.84], [6.04, 8.76, 4.89], [1.54, 0.2, 8.1], [3.83, 6.79, 9.1], [3.39, 5.44, 2.39], [4.57, 1.23, 10.2], [5.72, 9.82, 9.56], [9.58, 3.75, 6.71], [3.63, 3.34, 0.68], [10.49, 2.84, 4.47], [0.85, 0.38, 5.65], [1.51, 4.86, 4.27], [9.8, 7.11, 7.65], [5.71, 0.47, 3.8], [8.01, 8.67, 6.63], [2.44, 9.89, 2.97], [2.24, 2.17, 9.72], [9.02, 5.0, 4.38], [6.67, 3.42, 10.72], [8.93, 7.82, 3.16], [7.8, 2.74, 4.9], [0.45, 7.59, 5.21], [0.58, 0.24, 1.67], [1.96, 2.42, 6.9], [3.49, 0.74, 5.56], [3.59, 4.39, 8.05], [5.57, 8.27, 7.44], [5.93, 5.25, 8.57], [9.71, 10.24, 4.82], [2.95, 0.93, 1.15], [7.03, 1.87, 1.98], [7.05, 0.97, 9.94], [4.69, 5.66, 0.17], [10.91, 10.27, 10.21], [8.83, 6.42, 10.87], [9.29, 1.02, 0.57], [2.88, 7.05, 4.54], [5.72, 4.17, 2.12], [6.4, 7.26, 10.03]], "Si": [[6.97, 2.49, 9.41], [5.43, 9.83, 7.95], [9.16, 8.56, 7.83], [2.74, 5.73, 8.39], [1.48, 1.81, 8.34], [5.15, 4.14, 7.66], [10.34, 10.83, 6.16], [2.1, 10.59, 1.59], [0.97, 9.01, 10.23], [5.26, 6.24, 9.67], [2.19, 6.06, 3.41], [1.89, 7.46, 5.85], [9.16, 3.57, 5.12], [2.36, 9.81, 7.76], [5.77, 0.16, 10.48], [9.58, 2.46, 7.7], [10.29, 10.81, 0.64], [7.9, 7.66, 10.5], [6.54, 7.93, 6.16], [6.48, 0.39, 2.4], [0.88, 3.46, 3.71], [3.31, 1.93, 10.9], [8.44, 8.96, 2.13], [7.0, 3.38, 1.35], [4.35, 4.6, 1.35], [2.09, 1.46, 5.55]]}}, "density": {"method": "The volume that VASP's r²SCAN+rVV10 gave after the learned potential's quench.", "known_error": "It was 4% from the measured density (root mean square) in 45 oxide glasses and dense films.", "g_per_cm3": 2.68}, "thermal_conductivity": {"method": "Calculated by the harmonic theory of Allen and Feldman, in r²SCAN+rVV10 without spin, by our plane-wave PAW DFT code. That relaxed the cell's atoms again at its volume, to 0.003 eV/Å, and found its force constants by perturbation theory, at 500 eV and Γ. They were interpolated to 4×4×4 wavevectors, with the long-ranged forces of the Born charges. A mode's diffusivity sums its couplings to the others by the heat flux, and we gave that sum's delta function a Gaussian's standard deviation of 1.4 meV, which is four spacings of the lower half of the modes. The modes have Bose–Einstein statistics, and the structure is frozen at every temperature. Anharmonicity, the long free paths of sound waves, any electrons' heat and a film's interfaces are left out.", "known_error": "It usually reads low, and it failed its check on films. For about 55 bulk oxide glasses at room temperature, it gave a median 0.8 of the measured value, and 0.65 to 1.1 for eight in ten. About a quarter of those were measured as diffusivities, which we multiplied by our own heat capacities. For 19 oxide and nitride films the median was 0.8 too, but that range was 0.5 to 1.6, and it predicted the changes between one laboratory's films no better than assuming none. In–Zn and In–Ga–Zn oxides read 0.45 to 0.75, and no oxide of Hf or Zr could be checked. Other temperatures are nearly unchecked, and the cold values can be much lower still, as Si₃N₄'s was at 100 K.", "cautions": ["Some of these results are doubtful; see the notes after them."], "at_300_k_w_per_m_k": 0.874, "along_x_y_and_z_at_300_k_w_per_m_k": [0.952, 0.781, 0.89], "by_temperature_w_per_m_k": {"100 K": 0.457, "150 K": 0.625, "200 K": 0.737, "250 K": 0.816, "300 K": 0.874, "400 K": 0.955, "500 K": 1.01, "600 K": 1.04}, "notes_on_the_results": {"cautions": ["In this cell, some interpolated modes away from Γ are imaginary, and are left out."]}}, "dielectric_response": {"method": "Perturbation theory in r²SCAN+rVV10 by our DFT code, on a shifted 2×2×2 mesh, with the ions' part from the harmonic modes at Γ. One soft mode can dominate that part in a cell.", "known_error": "These weren't themselves checked against measurements. In 356 oxide cells both constants were a median 2% above those of a method in VASP, whose static constant erred by about 25% against measured oxides. That one was 1.6 to 1.8 times too high for five of nine films with much La or Zr, and only 0.4 to 0.6 of the four highest measured constants, those of Nb₂O₅, SrTa₂O₆, LaLuO₃ and a bismuth borate.", "electronic_dielectric_constant": 2.51, "static_dielectric_constant": 6.59, "mean_born_charges_e": {"Ca": 2.32, "O": -1.71, "Si": 3.19}}, "run_times": ["r²SCAN+rVV10 relaxation, perturbation theory with a field and Allen–Feldman sums in our DFT code (98 atoms): 393 s on 16 vCPUs (AMD EPYC)."]}